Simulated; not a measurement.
{"formula": "Fe8Co2Ga", "space_group": "C2/m", "property": "magnetocrystalline anisotropy and orbital moments", "method": {"name": "r²SCAN with spin–orbit coupling, in the projected form, by second variation, summed by tetrahedra, without the spins' canting", "program": "dft", "known_error": "On 20 ferromagnetic metals in our tests, given their measured structures and orders, it had the measured easy direction for 16 and the anisotropy constant within a factor of two for 10, but another order can reverse its sign. r²SCAN has no unique form for spins that can tilt. On 60 random magnets with small cells, in the DFT code but with smearing, older PAW data and coarser k-meshes, the spin–orbit part in its multicollinear form, which we trust less, differed from the projected form's by a median of 21%, and had the other sign for 6."}, "notes": ["The anisotropy is for 0 K, and includes the dipolar energy. We haven't tested the orbital moments against measurements.", "An element's sites are numbered as they come in the structure.", "The remaining notes are on the crystal's structure and ground state.", "r²SCAN puts the magnetic metals Cr, Fe and Co too low in energy beside many of their compounds, so one that has been made can seem unstable, most of all where that element is among its competing phases.", "r²SCAN can give a metal moments that are too large, or that the real one lacks, and can choose the wrong order."], "caution": "Some of these results are doubtful; see the notes after them.", "structure": {"cell": {"a": 14.62, "b": 2.889, "c": 6.374, "beta": 105.85}, "sites": [["Fe", "4i", 0.0921, 0, 0.4491], ["Fe", "4i", 0.1817, 0, 0.9019], ["Fe", "4i", 0.3582, 0, 0.817], ["Fe", "4i", 0.4541, 0, 0.2804], ["Co", "4i", 0.2729, 0, 0.3661], ["Ga", "2a", 0, 0, 0]], "relaxed_in": "r²SCAN", "starting_structure": "a calculated one from the Alexandria database"}, "values": {"anisotropy_constant_MJ_per_m3": 0.068, "anisotropy_energy_meV_per_magnetic_atom": 0.0055, "easy_axis": "b", "hard_axis": "[−0.05 0 1]", "direction_is_clear_of_the_k_point_error": false, "spin_magnetisation_T": 2.24, "orbital_moments_μB": {"spins along b": {"Fe1": 0.051, "Fe2": 0.05, "Fe3": 0.058, "Fe4": 0.056, "Co": 0.075}, "spins along [1 0 0.85]": {"Fe1": 0.051, "Fe2": 0.05, "Fe3": 0.057, "Fe4": 0.054, "Co": 0.072}}}, "ground_state": {"method": "r²SCAN", "program": "dft", "energy_above_hull_meV_per_atom": 45, "magnetic_order": "ferromagnetic"}, "notes_on_the_results": {"notes": ["Spin–orbit coupling is added to the collinear state by second variation. In r²SCAN the spin moments within atomic spheres are Fe1 2.82, Fe2 2.85, Fe3 2.79, Fe4 2.72, Co 2.00, Ga −0.12 μB. The magnetic atoms are taken to be those of Fe1, Fe2, Fe3, Fe4 and Co.", "The easiest direction comes out as b. Spins along [1 0 0.85] cost 0.0055 meV per magnetic atom more, and along [−0.05 0 1], the hardest, 0.0088. The barrier between the first two is K = 0.068 MJ/m³, to within about 0.047 from the k-points and how they are summed. K is too near its error, so which direction is easier isn't settled.", "In meV per magnetic atom, the energy along [1 0 0.85] less that along b is made of +0.0075 from spin–orbit coupling in second variation with smearing, −0.0075 from removing the smearing and +0.0055 from the dipolar fields between the atoms (without a sample's shape). Half the change in each element's spin–orbit energy is Fe −0.0086, Co +0.0178, Ga −0.0014. That splits what two elements cause together equally between them, and would add up to the first part if second order were exact. The shares leave out what removing the smearing adds, so they are at best a rough guide to which element causes the anisotropy.", "Orbital moments are means over a site's atoms, projected on orthogonalised (Löwdin) atomic orbitals, in second variation, and positive where parallel to the atom's spin.", "The anisotropy field 2|K|/M would be 0.076 T and the hardness 0.13, but no field, magnetic hardness or energy product is given as a value, since K's sign isn't settled.", "The dipolar part is summed over the spin density of the run without spin–orbit coupling. It leaves out each atom's field on itself, taking an atom to be all the points that lie nearest to it. With touching spheres as the atoms, it would be +0.0052 meV per magnetic atom, in place of +0.0055.", "In its projected form, r²SCAN sees the spin density only along the direction that is being tested, so a tilt of the spins away from that direction has no exchange field. Symmetry lets the spins cant when they lie along some of these directions. The projected form leaves out the energy of that canting, which can exceed the whole anisotropy, and reverse its sign.", "The finest k-mesh has 3,240 points. The directions' energies are summed on it by tetrahedra, which have no smearing but converge more slowly with the k-mesh. The density, the spin and orbital moments and the elements' shares have a Gaussian smearing of 0.1 eV. The PAW data and the cutoff, of 561 eV, are the defaults of the DFT code."]}, "run_times": {"this_property": ["r²SCAN single point (11 atoms, 405 k-points, spin-polarised): 59 s on 8 vCPUs (Intel Xeon).", "NumPy and SciPy, dipolar sum over the spin density: 7 s on 8 vCPUs (Intel Xeon).", "r²SCAN single point with force-theorem magnetic anisotropy, continued from the converged state (11 atoms, 405 k-points, 3,240-point k-mesh for the non-self-consistent bands, spin-polarised): 11 min on 8 vCPUs (Intel Xeon).", "Together these used 93 vCPU-minutes."]}}